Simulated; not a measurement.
{"formula": "BaSeO4", "space_group": "Pnma", "property": "shifts of the vibrations at Γ with pressure", "method": {"name": "harmonic modes at Γ, from force constants by perturbation theory in r²SCAN, in cells with 2% less and more volume, with the shape and atoms relaxed", "program": "The DFT code, with our own scripts for the modes and their slopes", "known_error": "In our tests on 14 insulators without moments, half of 62 measured slopes, all under 10 cm⁻¹ per GPa, were met within 0.4, and nine in ten within 1.1."}, "notes": ["A Grüneisen parameter is −d ln ν/d ln V, and a slope is that times the frequency over the bulk modulus, both at zero pressure and 0 K.", "Under 50 cm⁻¹ neither a Grüneisen parameter nor a slope counts as a value, since a small error in the forces can change them much.", "In our tests, two codes' Grüneisen parameters differed by up to 0.15 for lines above 170 cm⁻¹, and mostly by up to 0.4 for those from 90 to 150, and none under 90 was compared. For a line near 90 cm⁻¹ that pressure softens fast, they were −5.9 and −4.4.", "Polar modes are taken at their transverse frequencies.", "Wavevectors q are in the reciprocal axes of the conventional cell.", "The remaining notes are on the crystal's structure and ground state.", "The gap in r²SCAN is typically 20 to 30% too narrow, by our tests."], "caution": "Some of these results are doubtful; see the notes after them.", "structure": {"cell": {"a": 9.043, "b": 5.694, "c": 7.383}, "sites": [["Ba", "4c", 0.1819, 0.25, 0.1583], ["Se", "4c", 0.0649, 0.25, 0.6847], ["O", "4c", 0.2022, 0.25, 0.5388], ["O", "4c", 0.4018, 0.25, 0.911], ["O", "8d", 0.0808, 0.0158, 0.8157]], "relaxed_in": "r²SCAN", "starting_structure": "a measured one from the Crystallography Open Database"}, "values": {"highest_mode_slope_cm-1_per_GPa": 3.6, "highest_mode_gruneisen_parameter": 0.2, "least_gruneisen_parameter_of_modes_from_50_cm-1": 0.13, "modes": [{"frequency_cm-1": 8, "symmetry": "B3g", "allowed_in": "Raman", "gruneisen_parameter": null, "slope_cm-1_per_GPa": null, "kinetic_energy_and_motion": "Ba 57%, O 40%"}, {"frequency_cm-1": 36, "symmetry": "B2u", "allowed_in": "infrared", "gruneisen_parameter": null, "slope_cm-1_per_GPa": null, "kinetic_energy_and_motion": "O 59%, Ba 29%"}, {"frequency_cm-1": 45, "symmetry": "B1g", "allowed_in": "Raman", "gruneisen_parameter": null, "slope_cm-1_per_GPa": null, "kinetic_energy_and_motion": "Ba 74%, O 16%"}, {"frequency_cm-1": 48, "symmetry": "Au", "allowed_in": "neither Raman nor infrared", "gruneisen_parameter": null, "slope_cm-1_per_GPa": null, "kinetic_energy_and_motion": "Ba 43%, O 42%, Se 15%"}, {"frequency_cm-1": 63, "symmetry": "Ag", "allowed_in": "Raman", "gruneisen_parameter": 1.8, "slope_cm-1_per_GPa": 2.2, "kinetic_energy_and_motion": "Ba 45%, O 28%, Se 26%"}, {"frequency_cm-1": 64, "symmetry": "Au", "allowed_in": "neither Raman nor infrared", "gruneisen_parameter": 6.0, "slope_cm-1_per_GPa": 7.5, "kinetic_energy_and_motion": "Ba 48%, O 34%, Se 18%"}, {"frequency_cm-1": 67, "symmetry": "Ag", "allowed_in": "Raman", "gruneisen_parameter": 1.5, "slope_cm-1_per_GPa": 1.9, "kinetic_energy_and_motion": "Ba 60%, O 34%"}, {"frequency_cm-1": 71, "symmetry": "B3u", "allowed_in": "infrared", "gruneisen_parameter": 0.9, "slope_cm-1_per_GPa": 1.2, "kinetic_energy_and_motion": "O 53%, Ba 45%"}, {"frequency_cm-1": 72, "symmetry": "B2g", "allowed_in": "Raman", "gruneisen_parameter": 0.6, "slope_cm-1_per_GPa": 0.8, "kinetic_energy_and_motion": "Ba 68%, Se 21%"}, {"frequency_cm-1": 87, "symmetry": "B1u", "allowed_in": "infrared", "gruneisen_parameter": 0.6, "slope_cm-1_per_GPa": 1.0, "kinetic_energy_and_motion": "O 51%, Se 26%, Ba 23%"}, {"frequency_cm-1": 90, "symmetry": "B1g", "allowed_in": "Raman", "gruneisen_parameter": 2.5, "slope_cm-1_per_GPa": 4.5, "kinetic_energy_and_motion": "O 89%; turns SeO₄ groups"}, {"frequency_cm-1": 91, "symmetry": "B3u", "allowed_in": "infrared", "gruneisen_parameter": 1.4, "slope_cm-1_per_GPa": 2.4, "kinetic_energy_and_motion": "Ba 41%, Se 33%, O 26%"}, {"frequency_cm-1": 97, "symmetry": "B3g", "allowed_in": "Raman", "gruneisen_parameter": 2.4, "slope_cm-1_per_GPa": 4.4, "kinetic_energy_and_motion": "O 43%, Ba 35%, Se 22%"}, {"frequency_cm-1": 97, "symmetry": "Ag", "allowed_in": "Raman", "gruneisen_parameter": 2.3, "slope_cm-1_per_GPa": 4.3, "kinetic_energy_and_motion": "Ba 78%, O 19%"}, {"frequency_cm-1": 103, "symmetry": "B2g", "allowed_in": "Raman", "gruneisen_parameter": 1.9, "slope_cm-1_per_GPa": 3.8, "kinetic_energy_and_motion": "O 54%, Se 43%; shifts SeO₄ groups"}, {"frequency_cm-1": 104, "symmetry": "B1u", "allowed_in": "infrared", "gruneisen_parameter": 2.4, "slope_cm-1_per_GPa": 4.8, "kinetic_energy_and_motion": "Ba 92%"}, {"frequency_cm-1": 117, "symmetry": "B3u", "allowed_in": "infrared", "gruneisen_parameter": 2.5, "slope_cm-1_per_GPa": 5.7, "kinetic_energy_and_motion": "O 36%, Se 34%, Ba 30%; shifts SeO₄ groups"}, {"frequency_cm-1": 117, "symmetry": "B3g", "allowed_in": "Raman", "gruneisen_parameter": 2.9, "slope_cm-1_per_GPa": 6.6, "kinetic_energy_and_motion": "O 65%, Se 30%"}, {"frequency_cm-1": 119, "symmetry": "B1g", "allowed_in": "Raman", "gruneisen_parameter": 3.1, "slope_cm-1_per_GPa": 7.2, "kinetic_energy_and_motion": "O 45%, Se 34%, Ba 21%; shifts SeO₄ groups"}, {"frequency_cm-1": 123, "symmetry": "Au", "allowed_in": "neither Raman nor infrared", "gruneisen_parameter": 2.9, "slope_cm-1_per_GPa": 6.9, "kinetic_energy_and_motion": "O 82%, Se 17%; turns SeO₄ groups"}, {"frequency_cm-1": 124, "symmetry": "Ag", "allowed_in": "Raman", "gruneisen_parameter": 2.2, "slope_cm-1_per_GPa": 5.3, "kinetic_energy_and_motion": "Se 56%, O 42%; shifts SeO₄ groups"}, {"frequency_cm-1": 130, "symmetry": "B2u", "allowed_in": "infrared", "gruneisen_parameter": 2.9, "slope_cm-1_per_GPa": 7.3, "kinetic_energy_and_motion": "O 70%, Ba 20%; turns SeO₄ groups"}, {"frequency_cm-1": 130, "symmetry": "B1u", "allowed_in": "infrared", "gruneisen_parameter": 1.9, "slope_cm-1_per_GPa": 4.8, "kinetic_energy_and_motion": "Se 37%, O 32%, Ba 31%; shifts SeO₄ groups"}, {"frequency_cm-1": 130, "symmetry": "B2g", "allowed_in": "Raman", "gruneisen_parameter": 2.4, "slope_cm-1_per_GPa": 6.0, "kinetic_energy_and_motion": "Ba 44%, Se 29%, O 26%"}, {"frequency_cm-1": 140, "symmetry": "B2g", "allowed_in": "Raman", "gruneisen_parameter": 1.8, "slope_cm-1_per_GPa": 4.8, "kinetic_energy_and_motion": "Ba 83%"}, {"frequency_cm-1": 144, "symmetry": "B3g", "allowed_in": "Raman", "gruneisen_parameter": 2.5, "slope_cm-1_per_GPa": 7.1, "kinetic_energy_and_motion": "O 96%; turns SeO₄ groups"}, {"frequency_cm-1": 154, "symmetry": "Au", "allowed_in": "neither Raman nor infrared", "gruneisen_parameter": 1.9, "slope_cm-1_per_GPa": 5.6, "kinetic_energy_and_motion": "O 90%; turns SeO₄ groups"}, {"frequency_cm-1": 157, "symmetry": "Ag", "allowed_in": "Raman", "gruneisen_parameter": 2.7, "slope_cm-1_per_GPa": 8.4, "kinetic_energy_and_motion": "O 61%, Se 25%"}, {"frequency_cm-1": 157, "symmetry": "B3u", "allowed_in": "infrared", "gruneisen_parameter": 2.4, "slope_cm-1_per_GPa": 7.3, "kinetic_energy_and_motion": "O 52%, Ba 34%"}, {"frequency_cm-1": 159, "symmetry": "B1g", "allowed_in": "Raman", "gruneisen_parameter": 2.0, "slope_cm-1_per_GPa": 6.3, "kinetic_energy_and_motion": "O 94%; turns SeO₄ groups"}, {"frequency_cm-1": 163, "symmetry": "B2g", "allowed_in": "Raman", "gruneisen_parameter": 2.2, "slope_cm-1_per_GPa": 7.1, "kinetic_energy_and_motion": "O 82%, Se 18%; turns SeO₄ groups"}, {"frequency_cm-1": 178, "symmetry": "B2u", "allowed_in": "infrared", "gruneisen_parameter": 1.74, "slope_cm-1_per_GPa": 6.1, "kinetic_energy_and_motion": "O 98%; turns SeO₄ groups"}, {"frequency_cm-1": 180, "symmetry": "B1u", "allowed_in": "infrared", "gruneisen_parameter": 1.92, "slope_cm-1_per_GPa": 6.7, "kinetic_energy_and_motion": "O 76%, Se 20%; turns SeO₄ groups"}, {"frequency_cm-1": 322, "symmetry": "B2g", "allowed_in": "Raman", "gruneisen_parameter": 0.35, "slope_cm-1_per_GPa": 2.2, "kinetic_energy_and_motion": "O 97%; bends SeO₄ groups"}, {"frequency_cm-1": 329, "symmetry": "Ag", "allowed_in": "Raman", "gruneisen_parameter": 0.45, "slope_cm-1_per_GPa": 2.9, "kinetic_energy_and_motion": "O 99%; bends SeO₄ groups"}, {"frequency_cm-1": 332, "symmetry": "B1u", "allowed_in": "infrared", "gruneisen_parameter": 0.32, "slope_cm-1_per_GPa": 2.1, "kinetic_energy_and_motion": "O 97%; bends SeO₄ groups"}, {"frequency_cm-1": 340, "symmetry": "B3g", "allowed_in": "Raman", "gruneisen_parameter": 0.47, "slope_cm-1_per_GPa": 3.1, "kinetic_energy_and_motion": "O 100%; bends SeO₄ groups"}, {"frequency_cm-1": 340, "symmetry": "B1g", "allowed_in": "Raman", "gruneisen_parameter": 0.59, "slope_cm-1_per_GPa": 3.9, "kinetic_energy_and_motion": "O 100%; bends SeO₄ groups"}, {"frequency_cm-1": 345, "symmetry": "B2u", "allowed_in": "infrared", "gruneisen_parameter": 0.34, "slope_cm-1_per_GPa": 2.3, "kinetic_energy_and_motion": "O 98%; bends SeO₄ groups"}, {"frequency_cm-1": 352, "symmetry": "Au", "allowed_in": "neither Raman nor infrared", "gruneisen_parameter": 0.3, "slope_cm-1_per_GPa": 2.1, "kinetic_energy_and_motion": "O 97%; bends SeO₄ groups"}, {"frequency_cm-1": 359, "symmetry": "B3u", "allowed_in": "infrared", "gruneisen_parameter": 0.45, "slope_cm-1_per_GPa": 3.1, "kinetic_energy_and_motion": "O 99%; bends SeO₄ groups"}, {"frequency_cm-1": 379, "symmetry": "Au", "allowed_in": "neither Raman nor infrared", "gruneisen_parameter": 0.15, "slope_cm-1_per_GPa": 1.1, "kinetic_energy_and_motion": "O 76%, Se 24%; bends SeO₄ groups"}, {"frequency_cm-1": 380, "symmetry": "B2u", "allowed_in": "infrared", "gruneisen_parameter": 0.14, "slope_cm-1_per_GPa": 1.0, "kinetic_energy_and_motion": "O 74%, Se 26%; bends SeO₄ groups"}, {"frequency_cm-1": 396, "symmetry": "B1u", "allowed_in": "infrared", "gruneisen_parameter": 0.25, "slope_cm-1_per_GPa": 1.9, "kinetic_energy_and_motion": "O 77%, Se 23%; bends SeO₄ groups"}, {"frequency_cm-1": 401, "symmetry": "B3u", "allowed_in": "infrared", "gruneisen_parameter": 0.27, "slope_cm-1_per_GPa": 2.1, "kinetic_energy_and_motion": "O 77%, Se 23%; bends SeO₄ groups"}, {"frequency_cm-1": 408, "symmetry": "B3g", "allowed_in": "Raman", "gruneisen_parameter": 0.16, "slope_cm-1_per_GPa": 1.3, "kinetic_energy_and_motion": "O 78%, Se 22%; bends SeO₄ groups"}, {"frequency_cm-1": 411, "symmetry": "B1g", "allowed_in": "Raman", "gruneisen_parameter": 0.13, "slope_cm-1_per_GPa": 1.0, "kinetic_energy_and_motion": "O 78%, Se 21%; bends SeO₄ groups"}, {"frequency_cm-1": 412, "symmetry": "Ag", "allowed_in": "Raman", "gruneisen_parameter": 0.18, "slope_cm-1_per_GPa": 1.5, "kinetic_energy_and_motion": "O 81%, Se 19%; bends SeO₄ groups"}, {"frequency_cm-1": 422, "symmetry": "B3u", "allowed_in": "infrared", "gruneisen_parameter": 0.25, "slope_cm-1_per_GPa": 2.0, "kinetic_energy_and_motion": "O 76%, Se 24%; bends SeO₄ groups"}, {"frequency_cm-1": 426, "symmetry": "B2g", "allowed_in": "Raman", "gruneisen_parameter": 0.29, "slope_cm-1_per_GPa": 2.4, "kinetic_energy_and_motion": "O 82%, Se 17%; bends SeO₄ groups"}, {"frequency_cm-1": 427, "symmetry": "Ag", "allowed_in": "Raman", "gruneisen_parameter": 0.33, "slope_cm-1_per_GPa": 2.7, "kinetic_energy_and_motion": "O 78%, Se 22%; bends SeO₄ groups"}, {"frequency_cm-1": 456, "symmetry": "B2g", "allowed_in": "Raman", "gruneisen_parameter": 0.36, "slope_cm-1_per_GPa": 3.2, "kinetic_energy_and_motion": "O 82%, Se 18%; bends SeO₄ groups"}, {"frequency_cm-1": 460, "symmetry": "B1u", "allowed_in": "infrared", "gruneisen_parameter": 0.36, "slope_cm-1_per_GPa": 3.2, "kinetic_energy_and_motion": "O 86%; bends SeO₄ groups"}, {"frequency_cm-1": 836, "symmetry": "B2u", "allowed_in": "infrared", "gruneisen_parameter": 0.35, "slope_cm-1_per_GPa": 5.7, "kinetic_energy_and_motion": "O 79%, Se 21%; stretches Se–O antisymmetrically"}, {"frequency_cm-1": 837, "symmetry": "B1u", "allowed_in": "infrared", "gruneisen_parameter": 0.36, "slope_cm-1_per_GPa": 5.9, "kinetic_energy_and_motion": "O 93%; stretches Se–O"}, {"frequency_cm-1": 838, "symmetry": "Au", "allowed_in": "neither Raman nor infrared", "gruneisen_parameter": 0.36, "slope_cm-1_per_GPa": 5.8, "kinetic_energy_and_motion": "O 79%, Se 21%; stretches Se–O antisymmetrically"}, {"frequency_cm-1": 839, "symmetry": "B3u", "allowed_in": "infrared", "gruneisen_parameter": 0.31, "slope_cm-1_per_GPa": 5.0, "kinetic_energy_and_motion": "O 97%; stretches Se–O"}, {"frequency_cm-1": 843, "symmetry": "B2g", "allowed_in": "Raman", "gruneisen_parameter": 0.3, "slope_cm-1_per_GPa": 4.9, "kinetic_energy_and_motion": "O 98%; stretches Se–O symmetrically"}, {"frequency_cm-1": 845, "symmetry": "Ag", "allowed_in": "Raman", "gruneisen_parameter": 0.34, "slope_cm-1_per_GPa": 5.6, "kinetic_energy_and_motion": "O 97%; stretches Se–O"}, {"frequency_cm-1": 849, "symmetry": "B1g", "allowed_in": "Raman", "gruneisen_parameter": 0.36, "slope_cm-1_per_GPa": 5.9, "kinetic_energy_and_motion": "O 79%, Se 21%; stretches Se–O antisymmetrically"}, {"frequency_cm-1": 851, "symmetry": "B3g", "allowed_in": "Raman", "gruneisen_parameter": 0.36, "slope_cm-1_per_GPa": 6.0, "kinetic_energy_and_motion": "O 78%, Se 22%; stretches Se–O antisymmetrically"}, {"frequency_cm-1": 862, "symmetry": "Ag", "allowed_in": "Raman", "gruneisen_parameter": 0.23, "slope_cm-1_per_GPa": 3.8, "kinetic_energy_and_motion": "O 80%, Se 20%; stretches Se–O antisymmetrically"}, {"frequency_cm-1": 863, "symmetry": "B1u", "allowed_in": "infrared", "gruneisen_parameter": 0.2, "slope_cm-1_per_GPa": 3.4, "kinetic_energy_and_motion": "O 85%, Se 15%; stretches Se–O"}, {"frequency_cm-1": 876, "symmetry": "B3u", "allowed_in": "infrared", "gruneisen_parameter": 0.25, "slope_cm-1_per_GPa": 4.3, "kinetic_energy_and_motion": "O 81%, Se 19%; stretches Se–O antisymmetrically"}, {"frequency_cm-1": 886, "symmetry": "B2g", "allowed_in": "Raman", "gruneisen_parameter": 0.27, "slope_cm-1_per_GPa": 4.7, "kinetic_energy_and_motion": "O 78%, Se 22%; stretches Se–O antisymmetrically"}, {"frequency_cm-1": 888, "symmetry": "Ag", "allowed_in": "Raman", "gruneisen_parameter": 0.24, "slope_cm-1_per_GPa": 4.2, "kinetic_energy_and_motion": "O 81%, Se 19%; stretches Se–O antisymmetrically"}, {"frequency_cm-1": 898, "symmetry": "B3u", "allowed_in": "infrared", "gruneisen_parameter": 0.21, "slope_cm-1_per_GPa": 3.6, "kinetic_energy_and_motion": "O 81%, Se 19%; stretches Se–O antisymmetrically"}, {"frequency_cm-1": 903, "symmetry": "B2g", "allowed_in": "Raman", "gruneisen_parameter": 0.23, "slope_cm-1_per_GPa": 4.1, "kinetic_energy_and_motion": "O 80%, Se 20%; stretches Se–O antisymmetrically"}, {"frequency_cm-1": 935, "symmetry": "B1u", "allowed_in": "infrared", "gruneisen_parameter": 0.2, "slope_cm-1_per_GPa": 3.6, "kinetic_energy_and_motion": "O 78%, Se 22%; stretches Se–O antisymmetrically"}], "bulk_modulus_GPa": 51, "percent_change_of_axes_for_1_percent_of_volume": {"a": 0.25, "b": 0.43, "c": 0.32}}, "ground_state": {"method": "r²SCAN", "program": "dft", "energy_above_hull_meV_per_atom": 0, "magnetic_order": "none"}, "notes_on_the_results": {"notes": ["The line at 8 cm⁻¹ would turn imaginary within the range of volume, so its slope holds only close to the relaxed crystal.", "The lowest frequency is too near zero to tell whether the crystal would distort, since for such a vibration a real one under 20 cm⁻¹ can't be told from an imaginary one.", "Its harmonic spectrum, by frozen waves, leaves it unsettled whether any mode is imaginary. The lowest came out at 9i cm⁻¹ at q = (0, 0, 1/5)."]}, "run_times": {"this_property": ["r²SCAN relaxation in a fixed cell, 8 runs (24 atoms, 96 k-points): from 18 s (3 steps) to 28 s (5 steps) on 16 vCPUs (AMD EPYC), summing to 2.8 min.", "r²SCAN DFPT Γ-point phonons with their ground state, 3 runs (24 atoms, 24 k-points): 51 to 59 s each on 16 vCPUs (AMD EPYC), summing to 2.8 min.", "Together these used 90 vCPU-minutes."]}}